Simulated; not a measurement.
{"series": "A molecule breaks one of a surface atom's bonds (the etchant: HF; the proton's relay: none; the surface: Si(110), with one H on each top Si atom; the site: 1; the atom's end groups: H; the atom's bonds to the solid: 3; the kind of bond: one to the solid)", "what_changes": "the bond", "about": "These values are gathered from the members' own records, and the series may have further members that aren't given here. A pair of members is compared in the methods that have both. The methods disagree on it if two put it in opposite orders, each by more than any stated margin, and it's otherwise too close to tell if one is within that margin. Signs are counted likewise. A percentage is null where the mean size is within the margin. Agreement between methods doesn't show that they're right.", "quantities": [{"quantity": "the barrier from the lowest earlier minimum on the surface to the saddle, in eV", "methods_and_checks": ["Plane-wave PAW DFT on slabs in VASP 6.6.1, with no zero-point terms. A learned potential proposed the structures, r²SCAN+rVV10 converged them, and any other method is a single point on those. Where 17 saddles from the same search were set against experiments, mostly for small molecules on silicon and metals, r²SCAN+rVV10's energy from the gas was off by 0.38 eV on average (70% of their mean size), and too low in 16. Against seven measured activation energies of eliminations from silanes, halodisilanes and germanes in the gas, r²SCAN+rVV10 with zero-point terms was off by 0.18 eV on average (8%), and missed our mark on the changes between like reactions (0.28 eV off, or about 100% of their mean size). On those molecules ωB97M-V (7%) and CCSD(T) (5%) met our marks. The highest step of one atom's removal didn't predict the measured activation energies of eight whole etches of Si and SiO₂, and missed our mark. Three of those, all by halogens or their atoms, had a stage for which no path to a stable product was found, and the other five were off by 0.8 eV on average (about 80%). These checks, and any counts of repeated searches, are from calculations in our DFT code, another code. The quickest 26 of 28 steps that were searched afresh in both codes had the same sort of outcome, though in one a search found only a part of the path. Their r²SCAN+rVV10 barriers and other energies differed by a mean 0.018 eV (under 2%), and by at most 0.05 eV but for two reaction energies (0.13 and 0.28 eV), whose searches probably found different products. The other 2 weren't compared. RPBE has no dispersion term, so can put a state that dispersion binds, as it does a large adsorbed molecule, far too high. The methods' agreement is therefore also counted without it. A value “on a cluster” is a hybrid's on the slab, corrected to the named method on a cluster that is cut from it, and so isn't independent of that hybrid's."], "members": [{"member": "to *Si (a back bond)", "r²SCAN+rVV10": 1.82, "CCSD(T) on a cluster": 2.16, "HSE06-D3(BJ)": 1.97, "rev-vdW-DF2": 1.75, "RPBE": 1.98, "ωB97M-V on a cluster": 2.0}, {"member": "to *SiH (a chain bond)", "r²SCAN+rVV10": 1.9, "CCSD(T) on a cluster": 2.26, "HSE06-D3(BJ)": 2.08, "rev-vdW-DF2": 1.79, "RPBE": 1.97, "ωB97M-V on a cluster": 2.11}], "agreement": {"margin": 0.03, "all methods but CCSD(T) on a cluster and RPBE and ωB97M-V on a cluster": {"on_each_member's_sign": {"agree": 2, "disagree": 0}, "on_each_pair's_order": {"agree": 1, "disagree": 0}}, "all methods": {"on_each_member's_sign": {"agree": 2, "disagree": 0}, "on_each_pair's_order": {"agree": 0, "disagree": 0, "too_close_to_tell": 1}}, "HSE06-D3(BJ) against r²SCAN+rVV10": {"on_each_member's_sign": {"agree": 2, "disagree": 0}, "on_each_pair's_order": {"agree": 1, "disagree": 0}, "mean_difference": 0.165, "mean_absolute_difference_as_percent_of_the_mean_size": 8.9, "mean_absolute_difference_in_changes_between_members_as_percent_of_their_mean_size": 37.5}, "rev-vdW-DF2 against r²SCAN+rVV10": {"on_each_member's_sign": {"agree": 2, "disagree": 0}, "on_each_pair's_order": {"agree": 1, "disagree": 0}, "mean_difference": -0.09, "mean_absolute_difference_as_percent_of_the_mean_size": 4.8, "mean_absolute_difference_in_changes_between_members_as_percent_of_their_mean_size": 50.0}, "CCSD(T) on a cluster against r²SCAN+rVV10": {"on_each_member's_sign": {"agree": 2, "disagree": 0}, "on_each_pair's_order": {"agree": 1, "disagree": 0}, "mean_difference": 0.35, "mean_absolute_difference_as_percent_of_the_mean_size": 18.8, "mean_absolute_difference_in_changes_between_members_as_percent_of_their_mean_size": 25.0}, "RPBE against r²SCAN+rVV10": {"on_each_member's_sign": {"agree": 2, "disagree": 0}, "on_each_pair's_order": {"agree": 0, "disagree": 0, "too_close_to_tell": 1}, "mean_difference": 0.115, "mean_absolute_difference_as_percent_of_the_mean_size": 6.2, "mean_absolute_difference_in_changes_between_members_as_percent_of_their_mean_size": 112.5}, "ωB97M-V on a cluster against r²SCAN+rVV10": {"on_each_member's_sign": {"agree": 2, "disagree": 0}, "on_each_pair's_order": {"agree": 1, "disagree": 0}, "mean_difference": 0.195, "mean_absolute_difference_as_percent_of_the_mean_size": 10.5, "mean_absolute_difference_in_changes_between_members_as_percent_of_their_mean_size": 37.5}}}, {"quantity": "the largest rise on the whole way from the reactants to the products, any desorption included, in eV", "methods_and_checks": ["Plane-wave PAW DFT on slabs in VASP 6.6.1, with no zero-point terms. A learned potential proposed the structures, r²SCAN+rVV10 converged them, and any other method is a single point on those. Where 17 saddles from the same search were set against experiments, mostly for small molecules on silicon and metals, r²SCAN+rVV10's energy from the gas was off by 0.38 eV on average (70% of their mean size), and too low in 16. Against seven measured activation energies of eliminations from silanes, halodisilanes and germanes in the gas, r²SCAN+rVV10 with zero-point terms was off by 0.18 eV on average (8%), and missed our mark on the changes between like reactions (0.28 eV off, or about 100% of their mean size). On those molecules ωB97M-V (7%) and CCSD(T) (5%) met our marks. The highest step of one atom's removal didn't predict the measured activation energies of eight whole etches of Si and SiO₂, and missed our mark. Three of those, all by halogens or their atoms, had a stage for which no path to a stable product was found, and the other five were off by 0.8 eV on average (about 80%). These checks, and any counts of repeated searches, are from calculations in our DFT code, another code. The quickest 26 of 28 steps that were searched afresh in both codes had the same sort of outcome, though in one a search found only a part of the path. Their r²SCAN+rVV10 barriers and other energies differed by a mean 0.018 eV (under 2%), and by at most 0.05 eV but for two reaction energies (0.13 and 0.28 eV), whose searches probably found different products. The other 2 weren't compared. RPBE has no dispersion term, so can put a state that dispersion binds, as it does a large adsorbed molecule, far too high. The methods' agreement is therefore also counted without it. A value “on a cluster” is a hybrid's on the slab, corrected to the named method on a cluster that is cut from it, and so isn't independent of that hybrid's."], "members": [{"member": "to *Si (a back bond)", "r²SCAN+rVV10": 1.82, "CCSD(T) on a cluster": 2.16, "HSE06-D3(BJ)": 1.97, "rev-vdW-DF2": 1.75, "RPBE": 1.98, "ωB97M-V on a cluster": 2.0}, {"member": "to *SiH (a chain bond)", "r²SCAN+rVV10": 1.9, "CCSD(T) on a cluster": 2.26, "HSE06-D3(BJ)": 2.08, "rev-vdW-DF2": 1.79, "RPBE": 1.97, "ωB97M-V on a cluster": 2.11}], "agreement": {"margin": 0.03, "all methods but CCSD(T) on a cluster and RPBE and ωB97M-V on a cluster": {"on_each_member's_sign": {"agree": 2, "disagree": 0}, "on_each_pair's_order": {"agree": 1, "disagree": 0}}, "all methods": {"on_each_member's_sign": {"agree": 2, "disagree": 0}, "on_each_pair's_order": {"agree": 0, "disagree": 0, "too_close_to_tell": 1}}, "HSE06-D3(BJ) against r²SCAN+rVV10": {"on_each_member's_sign": {"agree": 2, "disagree": 0}, "on_each_pair's_order": {"agree": 1, "disagree": 0}, "mean_difference": 0.165, "mean_absolute_difference_as_percent_of_the_mean_size": 8.9, "mean_absolute_difference_in_changes_between_members_as_percent_of_their_mean_size": 37.5}, "rev-vdW-DF2 against r²SCAN+rVV10": {"on_each_member's_sign": {"agree": 2, "disagree": 0}, "on_each_pair's_order": {"agree": 1, "disagree": 0}, "mean_difference": -0.09, "mean_absolute_difference_as_percent_of_the_mean_size": 4.8, "mean_absolute_difference_in_changes_between_members_as_percent_of_their_mean_size": 50.0}, "CCSD(T) on a cluster against r²SCAN+rVV10": {"on_each_member's_sign": {"agree": 2, "disagree": 0}, "on_each_pair's_order": {"agree": 1, "disagree": 0}, "mean_difference": 0.35, "mean_absolute_difference_as_percent_of_the_mean_size": 18.8, "mean_absolute_difference_in_changes_between_members_as_percent_of_their_mean_size": 25.0}, "RPBE against r²SCAN+rVV10": {"on_each_member's_sign": {"agree": 2, "disagree": 0}, "on_each_pair's_order": {"agree": 0, "disagree": 0, "too_close_to_tell": 1}, "mean_difference": 0.115, "mean_absolute_difference_as_percent_of_the_mean_size": 6.2, "mean_absolute_difference_in_changes_between_members_as_percent_of_their_mean_size": 112.5}, "ωB97M-V on a cluster against r²SCAN+rVV10": {"on_each_member's_sign": {"agree": 2, "disagree": 0}, "on_each_pair's_order": {"agree": 1, "disagree": 0}, "mean_difference": 0.195, "mean_absolute_difference_as_percent_of_the_mean_size": 10.5, "mean_absolute_difference_in_changes_between_members_as_percent_of_their_mean_size": 37.5}}}, {"quantity": "the saddle's energy from the gas, in eV", "methods_and_checks": ["Plane-wave PAW DFT on slabs in VASP 6.6.1, with no zero-point terms. A learned potential proposed the structures, r²SCAN+rVV10 converged them, and any other method is a single point on those. Where 17 saddles from the same search were set against experiments, mostly for small molecules on silicon and metals, r²SCAN+rVV10's energy from the gas was off by 0.38 eV on average (70% of their mean size), and too low in 16. Against seven measured activation energies of eliminations from silanes, halodisilanes and germanes in the gas, r²SCAN+rVV10 with zero-point terms was off by 0.18 eV on average (8%), and missed our mark on the changes between like reactions (0.28 eV off, or about 100% of their mean size). On those molecules ωB97M-V (7%) and CCSD(T) (5%) met our marks. The highest step of one atom's removal didn't predict the measured activation energies of eight whole etches of Si and SiO₂, and missed our mark. Three of those, all by halogens or their atoms, had a stage for which no path to a stable product was found, and the other five were off by 0.8 eV on average (about 80%). These checks, and any counts of repeated searches, are from calculations in our DFT code, another code. The quickest 26 of 28 steps that were searched afresh in both codes had the same sort of outcome, though in one a search found only a part of the path. Their r²SCAN+rVV10 barriers and other energies differed by a mean 0.018 eV (under 2%), and by at most 0.05 eV but for two reaction energies (0.13 and 0.28 eV), whose searches probably found different products. The other 2 weren't compared. RPBE has no dispersion term, so can put a state that dispersion binds, as it does a large adsorbed molecule, far too high. The methods' agreement is therefore also counted without it. A value “on a cluster” is a hybrid's on the slab, corrected to the named method on a cluster that is cut from it, and so isn't independent of that hybrid's."], "members": [{"member": "to *Si (a back bond)", "r²SCAN+rVV10": 1.69, "CCSD(T) on a cluster": 2.06, "HSE06-D3(BJ)": 1.84, "rev-vdW-DF2": 1.62, "RPBE": 1.98, "ωB97M-V on a cluster": 1.9}, {"member": "to *SiH (a chain bond)", "r²SCAN+rVV10": 1.74, "CCSD(T) on a cluster": 2.16, "HSE06-D3(BJ)": 1.94, "rev-vdW-DF2": 1.65, "RPBE": 1.97, "ωB97M-V on a cluster": 1.98}], "agreement": {"margin": 0.03, "all methods but CCSD(T) on a cluster and RPBE and ωB97M-V on a cluster": {"on_each_member's_sign": {"agree": 2, "disagree": 0}, "on_each_pair's_order": {"agree": 0, "disagree": 0, "too_close_to_tell": 1}}, "all methods": {"on_each_member's_sign": {"agree": 2, "disagree": 0}, "on_each_pair's_order": {"agree": 0, "disagree": 0, "too_close_to_tell": 1}}, "HSE06-D3(BJ) against r²SCAN+rVV10": {"on_each_member's_sign": {"agree": 2, "disagree": 0}, "on_each_pair's_order": {"agree": 1, "disagree": 0}, "mean_difference": 0.175, "mean_absolute_difference_as_percent_of_the_mean_size": 10.2, "mean_absolute_difference_in_changes_between_members_as_percent_of_their_mean_size": 100.0}, "rev-vdW-DF2 against r²SCAN+rVV10": {"on_each_member's_sign": {"agree": 2, "disagree": 0}, "on_each_pair's_order": {"agree": 0, "disagree": 0, "too_close_to_tell": 1}, "mean_difference": -0.08, "mean_absolute_difference_as_percent_of_the_mean_size": 4.7, "mean_absolute_difference_in_changes_between_members_as_percent_of_their_mean_size": 40.0}, "CCSD(T) on a cluster against r²SCAN+rVV10": {"on_each_member's_sign": {"agree": 2, "disagree": 0}, "on_each_pair's_order": {"agree": 1, "disagree": 0}, "mean_difference": 0.395, "mean_absolute_difference_as_percent_of_the_mean_size": 23.0, "mean_absolute_difference_in_changes_between_members_as_percent_of_their_mean_size": 100.0}, "RPBE against r²SCAN+rVV10": {"on_each_member's_sign": {"agree": 2, "disagree": 0}, "on_each_pair's_order": {"agree": 0, "disagree": 0, "too_close_to_tell": 1}, "mean_difference": 0.26, "mean_absolute_difference_as_percent_of_the_mean_size": 15.2, "mean_absolute_difference_in_changes_between_members_as_percent_of_their_mean_size": 120.0}, "ωB97M-V on a cluster against r²SCAN+rVV10": {"on_each_member's_sign": {"agree": 2, "disagree": 0}, "on_each_pair's_order": {"agree": 1, "disagree": 0}, "mean_difference": 0.225, "mean_absolute_difference_as_percent_of_the_mean_size": 13.1, "mean_absolute_difference_in_changes_between_members_as_percent_of_their_mean_size": 60.0}}}, {"quantity": "the adsorption energy, in eV", "methods_and_checks": ["Plane-wave PAW DFT on slabs in VASP 6.6.1, with no zero-point terms. A learned potential proposed the structures, r²SCAN+rVV10 converged them, and any other method is a single point on those. Where 17 saddles from the same search were set against experiments, mostly for small molecules on silicon and metals, r²SCAN+rVV10's energy from the gas was off by 0.38 eV on average (70% of their mean size), and too low in 16. Against seven measured activation energies of eliminations from silanes, halodisilanes and germanes in the gas, r²SCAN+rVV10 with zero-point terms was off by 0.18 eV on average (8%), and missed our mark on the changes between like reactions (0.28 eV off, or about 100% of their mean size). On those molecules ωB97M-V (7%) and CCSD(T) (5%) met our marks. The highest step of one atom's removal didn't predict the measured activation energies of eight whole etches of Si and SiO₂, and missed our mark. Three of those, all by halogens or their atoms, had a stage for which no path to a stable product was found, and the other five were off by 0.8 eV on average (about 80%). These checks, and any counts of repeated searches, are from calculations in our DFT code, another code. The quickest 26 of 28 steps that were searched afresh in both codes had the same sort of outcome, though in one a search found only a part of the path. Their r²SCAN+rVV10 barriers and other energies differed by a mean 0.018 eV (under 2%), and by at most 0.05 eV but for two reaction energies (0.13 and 0.28 eV), whose searches probably found different products. The other 2 weren't compared. RPBE has no dispersion term, so can put a state that dispersion binds, as it does a large adsorbed molecule, far too high. The methods' agreement is therefore also counted without it. A value “on a cluster” is a hybrid's on the slab, corrected to the named method on a cluster that is cut from it, and so isn't independent of that hybrid's."], "members": [{"member": "to *Si (a back bond)", "r²SCAN+rVV10": -0.14, "CCSD(T) on a cluster": -0.1, "HSE06-D3(BJ)": -0.12, "rev-vdW-DF2": -0.13, "RPBE": 0.0, "ωB97M-V on a cluster": -0.1}, {"member": "to *SiH (a chain bond)", "r²SCAN+rVV10": -0.16, "CCSD(T) on a cluster": -0.1, "HSE06-D3(BJ)": -0.14, "rev-vdW-DF2": -0.14, "RPBE": 0.0, "ωB97M-V on a cluster": -0.13}], "agreement": {"margin": 0.03, "all methods but CCSD(T) on a cluster and RPBE and ωB97M-V on a cluster": {"on_each_member's_sign": {"agree": 2, "disagree": 0}, "on_each_pair's_order": {"agree": 0, "disagree": 0, "too_close_to_tell": 1}}, "all methods": {"on_each_member's_sign": {"agree": 0, "disagree": 0, "too_close_to_tell": 2}, "on_each_pair's_order": {"agree": 0, "disagree": 0, "too_close_to_tell": 1}}, "HSE06-D3(BJ) against r²SCAN+rVV10": {"on_each_member's_sign": {"agree": 2, "disagree": 0}, "on_each_pair's_order": {"agree": 0, "disagree": 0, "too_close_to_tell": 1}, "mean_difference": 0.02, "mean_absolute_difference_as_percent_of_the_mean_size": 13.3, "mean_absolute_difference_in_changes_between_members_as_percent_of_their_mean_size": null}, "rev-vdW-DF2 against r²SCAN+rVV10": {"on_each_member's_sign": {"agree": 2, "disagree": 0}, "on_each_pair's_order": {"agree": 0, "disagree": 0, "too_close_to_tell": 1}, "mean_difference": 0.015, "mean_absolute_difference_as_percent_of_the_mean_size": 10.0, "mean_absolute_difference_in_changes_between_members_as_percent_of_their_mean_size": null}, "CCSD(T) on a cluster against r²SCAN+rVV10": {"on_each_member's_sign": {"agree": 2, "disagree": 0}, "on_each_pair's_order": {"agree": 0, "disagree": 0, "too_close_to_tell": 1}, "mean_difference": 0.05, "mean_absolute_difference_as_percent_of_the_mean_size": 33.3, "mean_absolute_difference_in_changes_between_members_as_percent_of_their_mean_size": null}, "RPBE against r²SCAN+rVV10": {"on_each_member's_sign": {"agree": 0, "disagree": 0, "too_close_to_tell": 2}, "on_each_pair's_order": {"agree": 0, "disagree": 0, "too_close_to_tell": 1}, "mean_difference": 0.15, "mean_absolute_difference_as_percent_of_the_mean_size": 100.0, "mean_absolute_difference_in_changes_between_members_as_percent_of_their_mean_size": null}, "ωB97M-V on a cluster against r²SCAN+rVV10": {"on_each_member's_sign": {"agree": 2, "disagree": 0}, "on_each_pair's_order": {"agree": 0, "disagree": 0, "too_close_to_tell": 1}, "mean_difference": 0.035, "mean_absolute_difference_as_percent_of_the_mean_size": 23.3, "mean_absolute_difference_in_changes_between_members_as_percent_of_their_mean_size": null}}}, {"quantity": "the reaction energy, in eV", "methods_and_checks": ["Plane-wave PAW DFT on slabs in VASP 6.6.1, with no zero-point terms. A learned potential proposed the structures, r²SCAN+rVV10 converged them, and any other method is a single point on those. Where 17 saddles from the same search were set against experiments, mostly for small molecules on silicon and metals, r²SCAN+rVV10's energy from the gas was off by 0.38 eV on average (70% of their mean size), and too low in 16. Against seven measured activation energies of eliminations from silanes, halodisilanes and germanes in the gas, r²SCAN+rVV10 with zero-point terms was off by 0.18 eV on average (8%), and missed our mark on the changes between like reactions (0.28 eV off, or about 100% of their mean size). On those molecules ωB97M-V (7%) and CCSD(T) (5%) met our marks. The highest step of one atom's removal didn't predict the measured activation energies of eight whole etches of Si and SiO₂, and missed our mark. Three of those, all by halogens or their atoms, had a stage for which no path to a stable product was found, and the other five were off by 0.8 eV on average (about 80%). These checks, and any counts of repeated searches, are from calculations in our DFT code, another code. The quickest 26 of 28 steps that were searched afresh in both codes had the same sort of outcome, though in one a search found only a part of the path. Their r²SCAN+rVV10 barriers and other energies differed by a mean 0.018 eV (under 2%), and by at most 0.05 eV but for two reaction energies (0.13 and 0.28 eV), whose searches probably found different products. The other 2 weren't compared. RPBE has no dispersion term, so can put a state that dispersion binds, as it does a large adsorbed molecule, far too high. The methods' agreement is therefore also counted without it. A value “on a cluster” is a hybrid's on the slab, corrected to the named method on a cluster that is cut from it, and so isn't independent of that hybrid's."], "members": [{"member": "to *Si (a back bond)", "r²SCAN+rVV10": -0.65, "CCSD(T) on a cluster": -0.56, "HSE06-D3(BJ)": -0.42, "rev-vdW-DF2": -0.58, "RPBE": -0.34, "ωB97M-V on a cluster": -0.64}, {"member": "to *SiH (a chain bond)", "r²SCAN+rVV10": -0.22, "CCSD(T) on a cluster": -0.19, "HSE06-D3(BJ)": -0.07, "rev-vdW-DF2": -0.14, "RPBE": 0.31, "ωB97M-V on a cluster": -0.31}], "agreement": {"margin": 0.03, "all methods but CCSD(T) on a cluster and RPBE and ωB97M-V on a cluster": {"on_each_member's_sign": {"agree": 2, "disagree": 0}, "on_each_pair's_order": {"agree": 1, "disagree": 0}}, "all methods": {"on_each_member's_sign": {"agree": 1, "disagree": 1}, "on_each_pair's_order": {"agree": 1, "disagree": 0}}, "HSE06-D3(BJ) against r²SCAN+rVV10": {"on_each_member's_sign": {"agree": 2, "disagree": 0}, "on_each_pair's_order": {"agree": 1, "disagree": 0}, "mean_difference": 0.19, "mean_absolute_difference_as_percent_of_the_mean_size": 43.7, "mean_absolute_difference_in_changes_between_members_as_percent_of_their_mean_size": 18.6}, "rev-vdW-DF2 against r²SCAN+rVV10": {"on_each_member's_sign": {"agree": 2, "disagree": 0}, "on_each_pair's_order": {"agree": 1, "disagree": 0}, "mean_difference": 0.075, "mean_absolute_difference_as_percent_of_the_mean_size": 17.2, "mean_absolute_difference_in_changes_between_members_as_percent_of_their_mean_size": 2.3}, "CCSD(T) on a cluster against r²SCAN+rVV10": {"on_each_member's_sign": {"agree": 2, "disagree": 0}, "on_each_pair's_order": {"agree": 1, "disagree": 0}, "mean_difference": 0.06, "mean_absolute_difference_as_percent_of_the_mean_size": 13.8, "mean_absolute_difference_in_changes_between_members_as_percent_of_their_mean_size": 14.0}, "RPBE against r²SCAN+rVV10": {"on_each_member's_sign": {"agree": 1, "disagree": 1}, "on_each_pair's_order": {"agree": 1, "disagree": 0}, "mean_difference": 0.42, "mean_absolute_difference_as_percent_of_the_mean_size": 96.6, "mean_absolute_difference_in_changes_between_members_as_percent_of_their_mean_size": 51.2}, "ωB97M-V on a cluster against r²SCAN+rVV10": {"on_each_member's_sign": {"agree": 2, "disagree": 0}, "on_each_pair's_order": {"agree": 1, "disagree": 0}, "mean_difference": -0.04, "mean_absolute_difference_as_percent_of_the_mean_size": 11.5, "mean_absolute_difference_in_changes_between_members_as_percent_of_their_mean_size": 23.3}}}]}